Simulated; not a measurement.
{"formula": "Mn6CoIr", "space_group": "Amm2", "property": "Mössbauer parameters", "of": {"nucleus": "193Ir"}, "method": {"name": "r²SCAN", "program": "dft", "known_error": "These runs use the DFT code's usual PAW data, as the ground state did."}, "notes": ["The hyperfine field rests on the calculated magnetic order, leaves out its orbital and dipolar parts, which can be as large, and isn't given as a value. It has hardly been tested at this nucleus, and may be several times off.", "Spin–orbit coupling is left out, which can move the gradients at and beside Ir. In our tests it moved some heavy elements' by next to nothing, and Bi's in Bi₂Se₃ by over half.", "The gradients are those of the magnetic state, whose order, uneven filling of the orbitals or slight distortion can give a site a gradient or an asymmetry that the structure's symmetry forbids.", "The remaining notes are on the crystal's structure and ground state.", "r²SCAN puts the magnetic metals Cr, Fe and Co too low in energy beside many of their compounds, so one that has been made can seem unstable, most of all where that element is among its competing phases.", "r²SCAN can give a metal moments that are too large, or that the real one lacks, and can choose the wrong order.", "r²SCAN's large moments on Mn made several metals' volumes over 5% too large in our tests."], "caution": "The crystal's structure or ground state is in some doubt; see the notes after the results.", "values": {"sites": {"Ir": {"isomer_shift_mm_per_s": 1.03, "quadrupole_splitting_mm_per_s": 1.47, "Vzz_1e21_V_per_m2": 9.54, "asymmetry": 0.01, "Vzz_axis": "along b (towards a neighbouring Mn)", "contact_hyperfine_field_T": null}}}, "structure": {"cell": {"a": 4.354, "b": 5.634, "c": 8.869}, "sites": [["Mn", "2a", 0, 0, 0], ["Mn", "2b", 0.5, 0, 0.3161], ["Mn", "4d", 0, 0.2411, 0.2645], ["Mn", "4e", 0.5, 0.2493, 0.5538], ["Co", "2a", 0, 0, 0.5257], ["Ir", "2b", 0.5, 0, 0.7992]], "relaxed_in": "r²SCAN", "starting_structure": "a calculated one from the Open Quantum Materials Database"}, "ground_state": {"method": "r²SCAN", "program": "dft", "energy_above_hull_meV_per_atom": 46, "magnetic_order": "ferrimagnetic", "kind_of_order_is_decided_in_this_method": false}, "notes_on_the_results": {"notes": ["The parameters are for atoms at rest. Velocities are for the γ ray of 73 keV. The splitting has the sign of eQVzz, for the ground level's tabulated quadrupole moment Q of +751 mb (Stone, IAEA, INDC(NDS)-0833, 2021).", "At Ir the calculation gives a contact hyperfine field of −110.0 T, counted as positive along the crystal's net spin moment.", "By Löwdin's projections in the DFT code, Ir's d orbitals hold 8.22 electrons, and dxy + dx²−y² − (dxz + dyz)/2 − dz² is +0.01, with z along the axis of Vzz. These counts move charge from anions to cations, so they compare only between sites with like neighbours, and to about 0.03 electron. A positive imbalance makes Vzz more positive, but uneven p orbitals, which aren't counted, often outweigh it.", "The isomer shift is against Ir metal, from the density at the nucleus by a straight line that is fitted to the measured shifts of 7 sites. So few sites make the known error itself unsure, and five of them are complex ions, which we calculated in salts of our own choice.", "The remaining notes are on the crystal's structure and ground state.", "The crystal's relaxation began in space group P-6m2 with 8 atoms in the primitive cell, and didn't keep that symmetry.", "The magnetic order is undecided, since the runs disagree on how the lowest states rank.", "A non-collinear magnetic order, of which none was calculated, is likely to be lower."]}, "run_times": {"this_property": ["r²SCAN single point with electric field gradients (8 atoms, 3,840 k-points, spin-polarised): 2.0 min on 16 vCPUs (Intel Xeon).", "r²SCAN single point with electric field gradients on a coarser k-mesh as a check (8 atoms, 1,728 k-points, spin-polarised): 92 s on 16 vCPUs (Intel Xeon).", "r²SCAN single point (8 atoms, 768 k-points, spin-polarised): 46 s on 16 vCPUs (AMD EPYC).", "Together these used 69 vCPU-minutes."]}}